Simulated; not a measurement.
{"formula": "HgCr2Se4", "space_group": "Fd-3m", "property": "relaxed structure and ground state", "method": {"name": "B3LYP", "program": "dft", "in_general": "The crystal is relaxed with density functional theory in a plane-wave PAW code, using B3LYP, a hybrid functional that was fitted to molecules, with a fifth of exact exchange, with spin. DFT starts from a learned potential's guess (PET-MAD or PET-OMat) where that lies near the starting structure, and from the starting structure too where the guess goes far. A few collinear magnetic orders are tried wherever a moment survives, and the relaxation keeps the starting symmetry unless such an order lowers it. All this is at 0 K, for perfectly ordered crystals, without zero-point energy, spin–orbit coupling, a Hubbard U or long-range dispersion forces. Here r²SCAN relaxes each crystal first and searches its magnetic orders. B3LYP then relaxes it again on a coarser k-mesh, and its energy is corrected to the usual mesh by the change that r²SCAN shows between the two. In HSE06, where we tested it, that leaves an error of about 2 meV per atom in an insulator, and up to 20 in a metal. Where both functionals give a crystal no moments and a gap of over 0.15 eV, and r²SCAN shows that the coarser mesh displaces its structure, that is corrected in the same way."}, "caution": "Some of these results are doubtful; see the notes after them.", "values": {"volume_Å3_per_atom": 23.8, "density_g_per_cm3": 6.18, "formation_energy_eV_per_atom": -0.685, "band_gap_eV": 0.81, "least_direct_gap_eV": 0.98, "magnetic_order": "ferromagnetic", "net_spin_moment_μB_per_formula_unit": 6.0, "largest_atomic_spin_moment_μB": 3.03}, "structure": {"origin_choice": 2, "cell": {"a": 11.005}, "sites": [["Hg", "8a", 0.125, 0.125, 0.125], ["Cr", "16d", 0.5, 0.5, 0.5], ["Se", "32e", 0.2657, 0.2657, 0.2657]], "relaxed_in": "B3LYP", "starting_structure": "a calculated one from the Materials Project", "before_relaxation": {"space_group": "Fd-3m", "origin_choice": 2, "cell": {"a": 10.838}, "sites": [["Hg", "8a", 0.125, 0.125, 0.125], ["Cr", "16d", 0.5, 0.5, 0.5], ["Se", "32e", 0.2655, 0.2655, 0.2655]]}}, "notes_on_the_results": {"notes": ["Relaxed HgCr₂Se₄: space group Fd-3m, 14 atoms in the primitive cell, 23.80 Å³ per atom, 6.18 g/cm³", "Neighbours: Hg has 4 Se at 2.68 Å [HgSe₄ tetrahedron]. Cr has 6 Se at 2.59 Å [CrSe₆ octahedron, angles 82 to 98°]. Se has 3 Cr at 2.59 Å and 1 Hg at 2.68 Å. The shortest Cr–Cr distance is 3.89 Å.", "Formation energy: −0.685 eV per atom, from solid Hg (space group R-3m), antiferromagnetic bcc Cr (space group Im-3m) and trigonal Se (space group P3_121).", "Magnetism: ferromagnetic, with a net moment of 6.00 μB per formula unit (μ₀M = 0.420 T). The moments within atomic spheres, whose radii are about 0.4 of each atom's shortest bond and so grow with it, are Cr 3.03, Se −0.12 μB. r²SCAN searched the magnetic orders from six collinear starts, and its best with opposed spins was then relaxed in B3LYP too. In B3LYP that lies 12.3 meV per Cr above parallel spins. In r²SCAN itself, the best order with opposed spins lies 17.2 meV per Cr above parallel spins.", "r²SCAN had relaxed the crystal to 22.67 Å³ per atom.", "In our tests HSE06 gave gaps of over 1 eV to several magnetic chalcogenides of V to Ni that may really be metals. So this one's gap may be false too, and its energy and structure are less sure than usual.", "Band gap (B3LYP): 0.81 eV, from the top of the valence bands at Γ in the majority spin to the bottom of the conduction bands at Γ in the other. The least direct gap within one spin is 0.98 eV, at Γ. On this structure r²SCAN's gap is 0.08 eV, and its least direct gap within one spin is 0.21 eV."], "on_the_method": {"caveats": ["In our tests HSE06 gave gaps of over 1 eV to several magnetic chalcogenides of V to Ni that may really be metals. So this one's gap may be false too, and its energy and structure are less sure than usual."]}}, "run_times": {"this_calculation": ["r²SCAN single point, 6 runs: from 5 s (14 atoms, 5×5×5 k-mesh, light settings) to 42 s (14 atoms, 3×3×3 k-mesh, spin-polarised) on 4 vCPUs, summing to 1.8 min.", "r²SCAN single point, 9 runs (spin-polarised): from 8 s (14 atoms, 5×5×5 k-mesh, light settings) to 42 s (28 atoms, 256 k-points) on 16 vCPUs, summing to 3.1 min.", "r²SCAN relaxation, 2 runs (spin-polarised): 15 s (14 atoms, 5×5×5 k-mesh, 5 steps) and 1.8 min (28 atoms, 256 k-points, 4 steps) on 16 vCPUs.", "r²SCAN+U single point, 16 runs (14 atoms, spin-polarised): from 5 s (3×3×3 k-mesh) to 2.2 min (128 k-points) on 4 vCPUs, summing to 13 min.", "r²SCAN+U single point, 4 runs (28 atoms, spin-polarised): from 11 s (32 k-points, light settings) to 19 s (64 k-points) on 16 vCPUs, summing to 57 s.", "r²SCAN+U search for the lowest filling of the orbitals, 2 runs (14 atoms, 2×2×2 k-mesh, spin-polarised, light settings): 5 to 7 s each on 4 vCPUs (AMD EPYC).", "B3LYP single point, 2 runs (14 atoms, spin-polarised): 40 s (3×3×3 k-mesh) and 48 s (32 k-points) on 16 vCPUs.", "B3LYP single point (28 atoms, 16 k-points, spin-polarised): 2.2 min on 32 vCPUs (Intel Xeon).", "PBEsol+U single point, 15 runs (spin-polarised): from 5 s (14 atoms, 2×2×2 k-mesh) to 2.8 min (28 atoms, 4 k-points) on 4 vCPUs, summing to 14 min.", "PBEsol+U search for the lowest filling of the orbitals, 3 runs (spin-polarised, light settings): from 33 s to 4.0 min (both of those: 14 atoms, 2×2×2 k-mesh) on 4 vCPUs, summing to 6.0 min.", "B3LYP single point, 2 runs (14 atoms, spin-polarised): 2.5 min (3×3×3 k-mesh) and 3.7 min (32 k-points) on 16 vCPUs.", "B3LYP single point (28 atoms, 16 k-points, spin-polarised): 5.7 min on 32 vCPUs (Intel Xeon).", "B3LYP relaxation (14 atoms, 32 k-points, spin-polarised, 5 steps): 2.8 min on 16 vCPUs (AMD EPYC).", "B3LYP relaxation (28 atoms, 16 k-points, spin-polarised, 5 steps): 2.5 min on 32 vCPUs (AMD EPYC).", "r²SCAN single point with band energies, 2 runs (14 atoms, 7×7×7 k-mesh, spin-polarised): 8 s (bands at 2 k-points) and 34 s (bands at 48 k-points) on 16 vCPUs.", "B3LYP single point with band energies, 2 runs (14 atoms, 3×3×3 k-mesh, spin-polarised): 43 s (bands at 1 k-point) and 66 s (bands at 2 k-points) on 16 vCPUs.", "PBEsol+U single point, 3 runs (14 atoms, 2×2×2 k-mesh, spin-polarised): 10 to 17 s each on 4 vCPUs (AMD EPYC), summing to 43 s.", "B3LYP single point with band energies (14 atoms, 3×3×3 k-mesh, bands at 1 k-point, spin-polarised): 2.5 min on 16 vCPUs (Intel Xeon).", "Together these used 14 vCPU-hours."]}}